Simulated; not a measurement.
{"formula": "KLaCdCl6", "space_group": "P-31c", "property": "band gap", "method": {"name": "HSE06, without phonons or spin–orbit coupling, but for the values that name the coupling", "program": "dft"}, "notes": ["HSE06's band edges were sought on its k-mesh, at points where the ground state's bands lie at or near their edges, and where its own levels pointed to a narrower gap. So a place that symmetry doesn't fix is usually taken from those bands, and is only rough.", "Coordinates of k are in the reciprocal axes of the conventional cell."], "values": {"band_gap_eV": 5.8, "gap_type": "indirect, but nearly direct", "valence_top_at": "near k = (0.67, −0.33, 0.47)", "conduction_bottom_at": "Γ", "least_direct_gap_eV": 5.82, "least_direct_gap_at": "Γ", "band_gap_with_spin_orbit_eV": 5.79}, "structure": {"cell": {"a": 7.051, "c": 12.947}, "sites": [["K", "2b", 0, 0, 0], ["La", "2c", "1/3", "2/3", 0.25], ["Cd", "2d", "2/3", "1/3", 0.25], ["Cl", "12i", 0.0175, 0.3738, 0.6321]], "relaxed_in": "r²SCAN+rVV10", "starting_structure": "a calculated one from the Alexandria database"}, "ground_state": {"method": "r²SCAN+rVV10", "program": "dft", "energy_above_hull_meV_per_atom": 82, "band_gap_eV": 4.92, "magnetic_order": "none"}, "notes_on_the_results": {"notes": ["The gap with spin–orbit coupling is HSE06's, less the 0.01 eV that the coupling takes from the gap in r²SCAN on this structure."], "on_the_method": {"known_error": "In our tests on ten ionic halides to which it gave 4 to 6 eV, HSE06 was 1.1 to 2.6 eV narrower than the measured band gap."}}, "run_times": {"this_property": ["HSE06 single point with band energies (18 atoms, 12 k-points, bands at 4 k-points): 55 s on 16 vCPUs (Intel Xeon).", "r²SCAN single point, 2 runs (18 atoms): 12 s (75 k-points) and 20 s (32 k-points) on 4 vCPUs (Intel Xeon).", "r²SCAN single point with band energies, 2 runs (18 atoms, 32 k-points): 9 s (bands at 25 k-points) and 14 s (bands at 22 k-points) on 16 vCPUs (Intel Xeon).", "r²SCAN+SOC single point with band energies (18 atoms, 32 k-points, with a search for the band edges over many further k-points): 33 s on 16 vCPUs (Intel Xeon).", "Together these used 32 vCPU-minutes.", "Of these, the runs added for a study of the band edges with spin–orbit coupling (methods run: r²SCAN, r²SCAN+SOC) used 17 vCPU-minutes.", "A calculation may also rest on runs that weren't added for it."]}}